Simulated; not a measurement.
{"formula": "Cs2KNbTe4", "space_group": "I-42m", "property": "band gap", "method": {"name": "HSE06, without phonons or spin–orbit coupling, but for the values that name the coupling", "program": "dft", "known_error": "In our tests on 150 semiconductors to which it gave 1 to 4 eV, HSE06 missed the measured gap by 0.3 eV on average, and was up to about 1 eV too narrow in ionic ones."}, "notes": ["The change that spin–orbit coupling makes to the gap is from HSE06 made self-consistent with it.", "In our tests on 16 gaps under 4 eV, HSE06 with the coupling was 0.2 eV narrower than measured on average, and it can be 1 eV narrower in an ionic crystal.", "Coordinates of k are in the reciprocal axes of the conventional cell."], "structure": {"cell": {"a": 9.116, "c": 8.401}, "sites": [["Cs", "4c", 0, 0.5, 0], ["K", "2a", 0, 0, 0], ["Nb", "2b", 0, 0, 0.5], ["Te", "8i", 0.1661, 0.1661, 0.3184]], "relaxed_in": "r²SCAN+rVV10", "starting_structure": "a calculated one from the Open Quantum Materials Database"}, "values": {"band_gap_eV": 1.81, "gap_type": "direct", "valence_top_at": "zone-boundary point k = (1, 0, 0)", "conduction_bottom_at": "zone-boundary point k = (1, 0, 0)", "least_direct_gap_eV": 1.81, "band_gap_with_spin_orbit_eV": 1.65, "least_direct_gap_with_spin_orbit_eV": 1.65}, "ground_state": {"method": "r²SCAN+rVV10", "program": "dft", "energy_above_hull_meV_per_atom": 46, "band_gap_eV": 1.38, "band_gap_with_spin_orbit_eV": 1.24, "magnetic_order": "none"}, "run_times": {"this_property": ["HSE06 single point with band energies (8 atoms, 45 k-points, bands at 4 k-points): 43 s on 16 vCPUs (Intel Xeon).", "HSE06 single point (8 atoms, 16 k-points): 12 s on 16 vCPUs (Intel Xeon).", "HSE06+SOC single point (8 atoms, 16 k-points): 57 s on 16 vCPUs (AMD EPYC).", "Together these used 30 vCPU-minutes."]}}